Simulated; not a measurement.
{"formula": "CuMnInSe3", "space_group": "Cm", "property": "lattice thermal conductivity", "of": {"temperature_K": 300}, "method": {"name": "the phonons' Boltzmann equation with three-phonon, four-phonon and isotope scattering but none by spins, and wave-like tunnelling between branches, on forces from r²SCAN+rVV10", "program": "The DFT code, phono3py 4.13 and FourPhonon 1.3, with our own scripts for the force constants", "known_error": "In our test of r²SCAN near 300 K on 44 crystals that are bonded in three dimensions, it lay typically 13% above single crystals' measured values and 50% above polycrystals', and one in ten was off by a factor of 2. None of those was a metal or a magnet, or held hydrogen."}, "notes": ["The crystal is taken as perfectly ordered, and any mixing of its elements on one kind of site, as in a solid solution, would usually lower the conductivity, and greatly if their masses differ widely.", "The conductivity is a mean over directions, for the perfect lattice as it is at 0 K, whether or not that survives to this temperature.", "The strongest bonds set the cubic forces' share, which says little of a loosely held atom.", "The carriers' medians are weighted by the heat that each mode carries, and that of the free path needn't be the product of the other two. These medians follow whichever modes still carry the heat, so more scattering can raise them.", "Branches are counted from the lowest at each wavevector.", "The phonons' mesh has 2,210 wavevectors, and a listed mode's share of the heat is that of all its equivalent wavevectors together. The modes nearest Γ also stand for the longer waves that the mesh misses, so their shares, and those of the lowest frequencies, depend on the mesh. The four-phonon rates are sampled at random, so the lifetime and share of a mode that is scattered mostly that way can be far off.", "Tunnelling between branches is in the conductivity, and is left out of the shares of the heat and of the medians.", "An element's sites are numbered in the order in which the structure lists them.", "The heat capacity and the diffusivity too are the vibrations' alone.", "Wavevectors q are in the reciprocal axes of the conventional cell.", "The remaining notes are on the crystal's structure and ground state.", "Without a U, the gap in r²SCAN+rVV10 of a compound with moments on an open d shell can be several times too narrow.", "r²SCAN+rVV10 can choose the wrong magnetic order, or give one to a crystal that really has none."], "caution": "Some of these results are doubtful; see the notes after them.", "values": {"conductivity_W_per_m_K": 4.7, "conductivity_by_axis_W_per_m_K": {"a": 4.5, "b": 5.2, "c": 4.3}, "isotopically_pure_conductivity_W_per_m_K": 4.7, "conductivity_in_100_nm_grains_W_per_m_K": 2.4, "conductivity_by_axis_within_one_100_nm_grain_W_per_m_K": {"a": 2.2, "b": 2.9, "c": 2.0}, "frequency_below_which_heat_is_carried_in_100_nm_grains_cm-1": {"50%": 40, "90%": 88}, "percent_of_heat_by_the_lowest_three_branches_in_100_nm_grains": 69, "lattice_thermal_diffusivity_mm2_per_s": 2.9, "isochoric_heat_capacity_MJ_per_m3_K": 1.62, "heat_carriers": {"median_free_path_nm": 98, "median_speed_km_per_s": 2.0, "median_lifetime_ps": 47, "percent_of_heat_capacity_that_carries_half_the_heat": 0.58}, "frequency_below_which_heat_is_carried_cm-1": {"50%": 28, "90%": 64}, "percent_of_heat_by_frequency_cm-1": {"0 to 20": 31, "20 to 30": 24, "30 to 40": 16, "40 to 50": 11, "50 to 60": 5, "60 to 70": 3, "70 to 80": 2, "80 to 90": 2, "over 90": 5}, "percent_of_heat_by_branch": {"1": 29, "2": 32, "3": 22, "4": 4, "5": 3, "6": 2, "7 to 18": 8}, "modes_that_carry_the_most_heat": [{"branch": 3, "at": "q = (0, 1/17, 0)", "equivalent_wavevectors": 2, "frequency_cm-1": 20, "speed_km_per_s": 4.1, "lifetime_ps": 140, "percent_of_heat": 2.4}, {"branch": 3, "at": "q = (1/5, 0, 0)", "equivalent_wavevectors": 2, "frequency_cm-1": 22, "speed_km_per_s": 4.1, "lifetime_ps": 130, "percent_of_heat": 2.3}, {"branch": 3, "at": "q = (2/13, 0, −1/13)", "equivalent_wavevectors": 2, "frequency_cm-1": 20, "speed_km_per_s": 4.0, "lifetime_ps": 140, "percent_of_heat": 2.3}, {"branch": 2, "at": "q = (0, 1/17, 0)", "equivalent_wavevectors": 2, "frequency_cm-1": 10, "speed_km_per_s": 2.1, "lifetime_ps": 490, "percent_of_heat": 2.2}, {"branch": 2, "at": "q = (2/13, 1/17, −1/13)", "equivalent_wavevectors": 4, "frequency_cm-1": 14, "speed_km_per_s": 2.3, "lifetime_ps": 210, "percent_of_heat": 1.9}, {"branch": 3, "at": "q = (1/5, 1/17, 0)", "equivalent_wavevectors": 4, "frequency_cm-1": 27, "speed_km_per_s": 3.7, "lifetime_ps": 71, "percent_of_heat": 1.7}, {"branch": 3, "at": "q = (2/13, 1/17, −1/13)", "equivalent_wavevectors": 4, "frequency_cm-1": 28, "speed_km_per_s": 4.0, "lifetime_ps": 60, "percent_of_heat": 1.7}, {"branch": 3, "at": "q = (3/65, 0, 1/13)", "equivalent_wavevectors": 2, "frequency_cm-1": 23, "speed_km_per_s": 4.1, "lifetime_ps": 92, "percent_of_heat": 1.7}], "heat_capacity_weighted_anharmonic_linewidth_percent_of_frequency": 2.7, "cubic_forces_at_classical_thermal_displacements_percent_of_harmonic": 23, "four_phonon_percent_of_heat_carrying_phonons_scattering": 20, "tunnelling_percent_of_conductivity": 2}, "structure": {"cell": {"a": 13.602, "b": 4.104, "c": 5.775, "beta": 115.13}, "sites": [["Cu", "2a", 0, 0, 0], ["Mn", "2a", 0.3407, 0, 0.3521], ["In", "2a", 0.6657, 0, 0.6893], ["Se", "2a", 0.1631, 0, 0.402], ["Se", "2a", 0.4975, 0, 0.7837], ["Se", "2a", 0.8455, 0, 0.1049]], "relaxed_in": "r²SCAN+rVV10", "starting_structure": "a calculated one, made by putting other elements into a structure from the Materials Project or the Crystallography Open Database and relaxing it with the learned potential PET-OMat"}, "ground_state": {"method": "r²SCAN+rVV10", "program": "dft", "energy_above_hull_meV_per_atom": 24, "magnetic_order": "antiferromagnetic"}, "notes_on_the_results": {"notes": ["The force constants were fitted to the forces in 118 randomly displaced supercells, without the long-range forces of Born charges, which couldn't be calculated.", "The forces are those of the antiferromagnetic state that was calculated, at 0 K. Its spins then have less symmetry than the crystal, so the fit averages the force constants over their domains, and misses the harmonic forces by 1.0%. Heat that the spins carry is left out, and so is their scattering of phonons. That scattering would lower the lattice's part, above all where the spins are disordered. In our test at 300 K, MnF₂, MnO and MnTe, and NiO and Fe₂O₃ with a U, came out at 0.7 to 1.4 times their measured conductivities, but Cr₂O₃ at 3.4 times.", "The conductivity would be 26% higher without four-phonon scattering, and 1% lower in the relaxation-time approximation.", "Our own correction for the longest sound waves, which phono3py's mesh samples poorly, gives 13% of the conductivity.", "The grains' walls are taken to scatter every phonon. The conductivity in grains includes 0.09 W/(m K) of tunnelling, which was calculated again with the walls' scattering added to the modes' widths. The values by axis within one grain include tunnelling.", "By the fitted force constants, the lowest optical mode at Γ is 48 cm⁻¹, moving the atoms mostly along b, with 44% of its kinetic energy on Se (31% on Se2), 38% on Cu and 10% on In; and the lowest mode of the waves that double the cell, at the zone-boundary point q = (1, 0, 0), is 31 cm⁻¹, moving the atoms mostly along b, with 44% of its kinetic energy on Se (22% on Se1 and 18% on Se2), 35% on In and 18% on Cu. Under 40 cm⁻¹ the fit can be off by tens of cm⁻¹, and can hide a weak instability. A mode can be low because its atoms are heavy, so these shares needn't show which atom is held most loosely.", "A separate calculation of its harmonic spectrum, by frozen waves, found no imaginary mode at its own wavevectors."]}, "run_times": {"this_property": ["Drawing of randomly displaced supercells: 1 s on 4 vCPUs (AMD EPYC).", "r²SCAN+rVV10 single point, 122 runs (spin-polarised): from 16 s (36 atoms, 6 k-points) to 73 s (60 atoms, 18 k-points) on 16 vCPUs (AMD EPYC), summing to 77 min.", "PBEsol+U single point, 4 runs (12 atoms, spin-polarised): from 12 s (24 k-points, light settings) to 26 s (48 k-points) on 4 vCPUs (AMD EPYC), summing to 75 s.", "PBEsol+U single point, 2 runs (12 atoms, spin-polarised): 24 s (192 k-points) and 24 s (144 k-points) on 16 vCPUs (AMD EPYC).", "PBEsol+U search for the lowest filling of the orbitals, 2 runs (12 atoms, 8 k-points, spin-polarised, light settings): 8 to 9 s each on 4 vCPUs (AMD EPYC).", "PBEsol+U relaxation (12 atoms, 64 k-points, spin-polarised, 5 steps): 31 s on 16 vCPUs (AMD EPYC).", "PBEsol+U single point with band energies, 4 runs (12 atoms, 144 k-points, spin-polarised): from 20 s (bands at 1 k-point) to 75 s (bands at 250 k-points) on 16 vCPUs (AMD EPYC), summing to 2.4 min.", "phono3py and FourPhonon, phonon Boltzmann transport with three-phonon scattering and randomly sampled four-phonon processes, after a fit of force constants to given forces (6 atoms, 2,210 three-phonon q-points): 7.0 min on 16 vCPUs (AMD EPYC).", "Together these used 24 vCPU-hours."]}}